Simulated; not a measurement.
{"formula": "BaBi2Ta2O9", "space_group": "I4/mmm", "property": "band gap under pressure", "method": {"name": "r²SCAN, from cells of slightly less and more volume with the shape and atoms relaxed, at 0 K", "program": "dft", "known_error": "In our tests of r²SCAN on nine mostly stiff crystals without moments, the gap's dE/d ln V was on average 1.0 eV from the measured one and its dE/dP 7 meV per GPa, though a soft crystal's error per GPa can be many times that."}, "notes": ["The slopes leave out spin–orbit coupling, which can change them.", "The remaining notes are on the crystal's structure and ground state.", "A real form can lie above another if it is made at high pressure or temperature. DFT can also misrank two forms, as r²SCAN puts rutile above anatase, and hcp Co above bcc.", "With spin–orbit coupling a gap in r²SCAN is usually too narrow, so it needn't be nearer the real one than the gap without."], "caution": "Some of these results are doubtful; see the notes after them.", "values": {"gap_slope_with_pressure_meV_per_GPa": null, "gap_slope_with_log_volume_eV": null, "least_direct_gap_slope_with_log_volume_eV": null, "hydrostatic_bulk_modulus_GPa": 126}, "structure": {"cell": {"a": 3.936, "c": 24.772}, "sites": [["Ba", "2a", 0, 0, 0], ["Bi", "4e", 0, 0, 0.2013], ["Ta", "4e", 0, 0, 0.411], ["O", "2b", 0, 0, 0.5], ["O", "4d", 0, 0.5, 0.25], ["O", "4e", 0, 0, 0.3357], ["O", "8g", 0, 0.5, 0.0816]], "relaxed_in": "r²SCAN", "starting_structure": "a calculated one from the Materials Project"}, "ground_state": {"method": "r²SCAN", "program": "dft", "energy_above_hull_meV_per_atom": 17, "band_gap_eV": 2.62, "band_gap_with_spin_orbit_eV": 2.16, "magnetic_order": "none"}, "notes_on_the_results": {"notes": ["With 2% less and more volume (steps of 0.02 in ln V), and the shape and atoms relaxed, the pressure changes by +2.63 and −2.41 GPa, which is a bulk modulus of 126 GPa. Each 1% of volume changes a by 0.15% and c by 0.69%.", "The r²SCAN gap changes by +28 meV when squeezed and by −222 meV when stretched. Those make no single slope. The squeezed side alone gives a dE/d ln V of −1.38 eV and the stretched side −11.10, and neither counts as a result.", "The least direct gap changes by +28 meV when squeezed and by −210 meV when stretched. Those make no single slope. The squeezed side alone gives a dE/d ln V of −1.38 eV and the stretched side −10.51, and neither counts as a result.", "Its elastic constants didn't settle whether the structure is mechanically stable, and these results are for it with its symmetry kept.", "The remaining notes are on the crystal's structure and ground state.", "The crystal lies 17 meV per atom above another structure of this formula, one built by analogy with a form of BaBi₂Nb₂O₉, in space group Cmc2_1.", "Without spin–orbit coupling, a wide gap in r²SCAN of an oxide of Bi is typically within about 10% of the measured edge of absorption."]}, "run_times": {"this_property": ["r²SCAN relaxation in a fixed cell, 5 runs (14 atoms, 200 k-points): from 7 s (1 step) to 13 s (5 steps) on 16 vCPUs (AMD EPYC), summing to 48 s.", "r²SCAN single point with band energies, 3 runs (14 atoms, 49 k-points, bands at 29 k-points): 9 s each on 4 vCPUs (AMD EPYC), summing to 27 s.", "Together these used 15 vCPU-minutes."]}}